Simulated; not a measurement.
{"material": "amorphous Si₆₃Al₃₇ oxynitride with 17% N", "family": "silicate glasses and oxynitrides", "design": {"base": "Si", "second": "Al", "second_percent": 37, "third": null, "third_percent": 0, "fourth": null, "fourth_percent": 0, "nitrogen": 17}, "nominal_atomic_percent": {"Al": 13.84, "N": 10.64, "O": 51.95, "Si": 23.57}, "method": "One cell of this glass, which learned potentials quenched from the melt and DFT then relaxed. One cell's values scatter about the glass's. Springs kept the hot anions from pairing. So fast a quench leaves more disorder than a real glass has, and the composition may really crystallise or unmix. VASP then calculated the cells in r²SCAN+rVV10 at one k-point, without spin. A cell counts as relaxed if no force is over 0.15 eV/Å. A learned potential proposes how the ions follow a strain or a field, and directions in which it slides are pinned. That can leave one cell's modulus a fifth too high. The moduli are Voigt's averages, an upper bound. Neighbours are counted within 1.32 times the cation's usual distance to its three nearest anions, and their means are over the cations. The mean bond length averages each kind of bond's median. The formation energy is from the elements' crystals and molecules, whose runs had their own cutoff and k-meshes, with no correction. The electrons' responses are plain r²SCAN's. The spectrum is of independent electrons on a finer mesh, with the empty bands raised by HSE06's shift. Tauc's line is fitted where α is 30,000 to 200,000 per cm, and no gap is given where it ends well below the cells' lowest transitions. The index is at 633 nm, from ε∞ in a finite field, with that spectrum's dispersion.", "check_against_measurements": {"summary": "Against measurements on dense films and bulk glasses of oxides and oxynitrides, this method's mean error, and its root-mean-square error in a change, were: density 1% low and 5% (45 cases); Young's modulus 18% low and 21% (29 cases); index 1% high and 3% (34 cases); dielectric constant κ 3% low and 37% (76 cases); Tauc gap 13% low and 23% (31 cases, and 1 with no value). Over amorphous materials of all sorts, they were 1% high and 2% for 50 bond lengths, and 1% high and 13% for 53 coordination numbers. No formation energy or thermal conductivity was compared.", "properties": {"density": {"bar": "met", "least_change_taken_as_resolved": "12%"}, "Young's modulus": {"bar": "missed, with an error in a change of 21% (23% among films), against a bar of 11% and 64% for predicting no change", "least_change_taken_as_resolved": "26%"}, "refractive index": {"bar": "missed, with an error in a change of 4.1% among films, against a bar of 3.5% and 19% for predicting no change", "least_change_taken_as_resolved": "7%"}, "dielectric constant κ": {"bar": "missed, with an error in a change of 37% (45% among films), against a bar of 15% and 90% for predicting no change", "least_change_taken_as_resolved": "57%"}, "Tauc gap": {"bar": "missed, with an error in a change of 23%, against a bar of 9% and 39% for predicting no change", "least_change_taken_as_resolved": "26%"}, "mean bond length": {"bar": "missed, with an error in a change of 2.7% among films, against a bar of 2% and 22% for predicting no change", "least_change_taken_as_resolved": "4%"}, "mean coordination number": {"bar": "missed, with an error in a change of 13% (15% among films), against a bar of 10% and 69% for predicting no change", "least_change_taken_as_resolved": "17%"}}}, "atoms_in_the_cell": {"Al": 15, "N": 11, "O": 54, "Si": 24}, "density_g_per_cm3": 2.738, "youngs_modulus_gpa": 116.495, "mean_coordination": 4.077, "mean_bond_length_angstrom": 1.717, "formation_energy_ev_per_atom": -2.666, "bulk_modulus_gpa": 80.296, "shear_modulus_gpa": 46.294, "failures": [], "structure_from_the_learned_potential": {"cubic_cell_side_angstrom": 10.84, "positions_angstrom": {"Al": [[6.549, 5.401, 4.489], [6.682, 8.198, 9.539], [5.551, 5.124, 9.701], [7.558, 2.721, 10.804], [9.247, 6.445, 3.462], [8.328, 3.885, 3.162], [7.748, 1.263, 5.677], [9.55, 5.007, 0.539], [5.868, 2.588, 8.804], [3.289, 9.487, 4.833], [6.705, 0.145, 3.351], [10.62, 2.736, 9.838], [4.198, 5.943, 1.383], [6.876, 7.248, 6.749], [10.444, 8.43, 2.301]], "N": [[8.473, 8.114, 9.057], [8.228, 3.013, 6.292], [2.774, 8.553, 8.107], [4.312, 10.126, 6.305], [6.509, 9.216, 0.178], [5.71, 9.535, 2.976], [8.4, 5.282, 4.621], [8.167, 5.949, 7.244], [2.944, 10.827, 3.476], [4.158, 10.526, 0.901], [0.117, 6.807, 3.008]], "O": [[3.761, 1.743, 9.949], [2.739, 4.106, 10.69], [8.149, 10.71, 4.506], [3.822, 6.197, 7.644], [6.48, 3.733, 3.882], [5.785, 5.906, 6.024], [1.135, 2.097, 10.623], [0.617, 4.35, 9.149], [1.958, 3.546, 7.216], [5.986, 3.56, 10.361], [0.794, 1.568, 2.691], [1.289, 6.175, 7.322], [8.981, 10.338, 10.464], [8.234, 0.647, 7.223], [0.908, 4.19, 2.692], [4.079, 7.953, 4.484], [4.64, 7.743, 1.774], [10.352, 4.536, 6.563], [1.716, 8.958, 5.352], [0.524, 9.825, 2.542], [2.077, 6.506, 9.689], [3.075, 2.057, 1.572], [4.678, 10.19, 9.054], [7.373, 8.385, 5.573], [6.071, 1.022, 5.051], [5.276, 1.601, 2.647], [7.71, 0.198, 1.916], [4.833, 4.388, 2.008], [1.435, 3.037, 4.798], [9.336, 3.258, 0.126], [7.288, 3.076, 1.766], [7.669, 2.774, 8.879], [0.48, 5.402, 0.641], [5.729, 8.221, 7.909], [6.795, 6.35, 9.459], [9.919, 9.174, 5.805], [8.77, 5.299, 2.071], [0.244, 8.881, 9.393], [3.82, 4.285, 5.675], [6.179, 6.679, 3.429], [0.521, 0.325, 4.869], [2.201, 10.554, 9.757], [8.934, 8.284, 3.488], [3.515, 1.761, 5.783], [6.881, 1.108, 10.522], [10.127, 2.174, 8.328], [2.589, 6.101, 1.95], [0.866, 10.404, 7.393], [4.537, 6.124, 10.574], [9.673, 2.931, 3.67], [5.436, 1.541, 7.529], [9.28, 5.584, 9.809], [9.825, 8.116, 0.701], [5.239, 4.229, 8.091]], "Si": [[1.472, 9.616, 8.664], [1.567, 5.139, 10.287], [8.644, 2.128, 7.733], [2.638, 2.494, 0.09], [8.752, 4.665, 6.212], [4.609, 5.076, 6.831], [1.208, 0.161, 3.374], [8.382, 6.43, 8.839], [3.731, 0.088, 10.129], [9.607, 8.855, 10.111], [2.475, 6.909, 8.161], [7.543, 10.63, 0.368], [4.837, 0.896, 6.195], [5.783, 3.206, 2.463], [0.435, 2.897, 3.509], [0.541, 9.895, 5.881], [2.658, 3.102, 5.81], [5.268, 9.273, 1.319], [3.807, 0.761, 2.238], [8.603, 9.149, 4.88], [5.217, 7.966, 3.388], [4.356, 9.254, 7.743], [0.792, 4.638, 7.476], [1.101, 5.724, 2.286]]}}, "structure_relaxed_by_dft": {"cubic_cell_side_angstrom": 10.835, "positions_angstrom": {"Al": [[6.55, 5.396, 4.488], [6.676, 8.184, 9.541], [5.544, 5.122, 9.695], [7.56, 2.723, 10.799], [9.238, 6.438, 3.453], [8.32, 3.876, 3.165], [7.751, 1.26, 5.677], [9.544, 5.004, 0.543], [5.858, 2.578, 8.815], [3.284, 9.482, 4.836], [6.698, 0.15, 3.356], [10.618, 2.737, 9.83], [4.199, 5.946, 1.379], [6.87, 7.247, 6.745], [10.433, 8.419, 2.293]], "N": [[8.466, 8.108, 9.059], [8.219, 3.006, 6.289], [2.775, 8.559, 8.107], [4.318, 10.122, 6.298], [6.516, 9.205, 0.187], [5.711, 9.527, 2.979], [8.4, 5.273, 4.616], [8.176, 5.957, 7.231], [2.935, 10.822, 3.484], [4.164, 10.523, 0.904], [0.111, 6.803, 3.0]], "O": [[3.777, 1.751, 9.944], [2.75, 4.116, 10.681], [8.151, 10.709, 4.503], [3.821, 6.2, 7.633], [6.472, 3.73, 3.881], [5.793, 5.893, 6.027], [1.143, 2.111, 10.614], [0.619, 4.353, 9.144], [1.963, 3.545, 7.214], [5.986, 3.567, 10.363], [0.792, 1.563, 2.679], [1.287, 6.177, 7.313], [8.975, 10.344, 10.454], [8.233, 0.638, 7.221], [0.891, 4.179, 2.678], [4.077, 7.946, 4.491], [4.636, 7.738, 1.777], [10.345, 4.519, 6.568], [1.711, 8.959, 5.36], [0.517, 9.811, 2.547], [2.074, 6.513, 9.682], [3.081, 2.059, 1.572], [4.682, 10.186, 9.05], [7.364, 8.383, 5.566], [6.077, 1.018, 5.041], [5.272, 1.597, 2.652], [7.699, 0.2, 1.92], [4.826, 4.388, 2.005], [1.439, 3.032, 4.788], [9.334, 3.253, 0.13], [7.284, 3.071, 1.764], [7.662, 2.769, 8.88], [0.479, 5.4, 0.64], [5.725, 8.213, 7.903], [6.791, 6.339, 9.438], [9.911, 9.17, 5.81], [8.759, 5.289, 2.073], [0.243, 8.878, 9.381], [3.813, 4.292, 5.66], [6.177, 6.67, 3.425], [0.508, 0.331, 4.865], [2.207, 10.563, 9.756], [8.929, 8.28, 3.486], [3.523, 1.762, 5.777], [6.866, 1.113, 10.522], [10.125, 2.177, 8.32], [2.593, 6.078, 1.95], [0.868, 10.418, 7.395], [4.532, 6.136, 10.562], [9.661, 2.915, 3.677], [5.445, 1.536, 7.53], [9.273, 5.578, 9.809], [9.813, 8.115, 0.695], [5.226, 4.219, 8.09]], "Si": [[1.475, 9.622, 8.665], [1.568, 5.143, 10.28], [8.638, 2.125, 7.731], [2.647, 2.503, 0.09], [8.745, 4.658, 6.209], [4.607, 5.072, 6.826], [1.202, 0.157, 3.37], [8.385, 6.425, 8.829], [3.74, 0.093, 10.128], [9.599, 8.857, 10.099], [2.475, 6.915, 8.152], [7.537, 10.627, 0.367], [4.845, 0.895, 6.194], [5.776, 3.202, 2.459], [0.429, 2.887, 3.505], [0.535, 9.9, 5.885], [2.659, 3.1, 5.804], [5.271, 9.263, 1.325], [3.8, 0.755, 2.243], [8.599, 9.145, 4.873], [5.216, 7.96, 3.394], [4.36, 9.253, 7.736], [0.791, 4.637, 7.474], [1.1, 5.717, 2.284]]}}, "run_times": ["melt and quench on the learned potential PET-MAD-S 1.6 (with VASP's single points, to correct its pressure), 6 runs (99 to 104 atoms): 7,264 to 8,167 s each on 4 vCPUs (AMD EPYC).", "r²SCAN+rVV10 relaxation in VASP, 6 runs (99 to 104 atoms): 164 to 394 s each on 16 vCPUs (AMD EPYC, Intel Xeon).", "r²SCAN response to a field in VASP, 4 runs (99 to 104 atoms): 750 to 1,029 s each on 16 vCPUs (AMD EPYC, Intel Xeon).", "r²SCAN+rVV10 force constants in VASP, 4 runs (99 to 104 atoms): 343 to 739 s each on 16 vCPUs (AMD EPYC, Intel Xeon).", "r²SCAN+rVV10 elastic constants in VASP, 6 runs (99 to 104 atoms): 560 to 1,049 s each on 16 vCPUs (AMD EPYC, Intel Xeon).", "HSE06 levels in VASP, 4 runs (99 to 104 atoms): 120 to 138 s each on 16 vCPUs (AMD EPYC, Intel Xeon).", "r²SCAN optical spectrum in VASP, 4 runs (99 to 104 atoms): 279 to 564 s each on 16 vCPUs (AMD EPYC, Intel Xeon).", "r²SCAN response to a field in VASP (again, by damped steps, as the Born charges had missed their sum rule) (104 atoms): 2,268 s on 16 vCPUs (AMD EPYC)."]}